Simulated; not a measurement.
{"material": "amorphous P₀.₆Ga₀.₄O₂.₁ on 4H-SiC", "family": "amorphous insulators on GaN and silicon carbide", "design": {"channel": "4H-SiC", "host": "P", "guest": "Ga", "share": 0.4, "nitrogen": 0}, "what": "one periodic stack of amorphous P₀.₆Ga₀.₄O₂.₁ and 4H-SiC(0001), with two interfaces", "formula": "Ga14C120H24O83P20Si120", "method": "Quenched from the melt with the learned potential PET-MAD, and partly relaxed in r²SCAN with the channel's inner planes held. The barriers use this stack's line-up, HSE06 edges for the channel, and dielectric-dependent PBE0 edges for the vibrating glass. The channel is two mirrored halves, whose backs are capped with hydrogen and face each other across a gap.", "check_against_measurements": {"summary": "Barriers for holes were compared with 18 photoemission values from three groups, mostly of simple oxides on GaN. A change of insulator within one group's values was 0.63 eV off, against 1.03 eV for predicting no change, but among the metal oxides alone it was hardly better than predicting no change. Barriers for electrons failed the same check (1.6 eV off, no better than no change), and oxynitrides, the interface's own dipole and the other properties are unchecked.", "properties": {"barrier for holes": {"bar": "missed, with an error in a change of 0.63 eV, where 0.5 was allowed and predicting no change gives 1.03", "least_change_taken_as_resolved": "0.65 eV"}}, "failed": {"barrier for electrons": "an error in a change of 1.63 eV, against a bar of 0.50 and 1.60 for predicting no change"}}, "known_limit": "Against 12 measured cases on GaN and SiC, ten of this method's conduction edges were within about 0.8 eV, as often high as low. MgO's was about 3 eV too low, and that of an oxide of Al and Ti 1.5 eV too high. So a change in the barrier for electrons between insulators was no better than predicting none.", "caveats": ["By our own rule, a cell is partly crystallised if its cations' strongest Bragg peak is over half a perfect crystal's. Glassy ones have 0.15 to 0.4 of it, and some lie between.", "The hybrid's gaps of these glasses can miss those of real films by about 2 eV either way. Silica's is 9.9 eV against a measured 8.9 (Afanas'ev and Stesmans, 2000), and MgO's barriers on GaN are 2.3 eV for holes and 0.1 for electrons, against a measured 1.2 and 2.8 (Supardan and colleagues, 2019)."], "quench_ps": 13.8, "partly_crystallised": false, "strongest_bragg_peak_of_the_cations": 0.216, "barriers_ev": {"electrons": 0.956, "holes": 4.217}, "r2scan_gap_at_one_k_point_ev": 1.506, "largest_force_left_ev_angstrom": 0.138, "structure_from_learned_potential": {"lattice_angstrom": [[9.228, 5.328, 0.0], [-9.228, 5.328, 0.0], [0.0, 0.0, 48.08]], "sites_fractional": [["Si", 0.0018, 0.5041, 0.5683], ["Si", 0.1652, 0.8382, 0.5686], ["Si", 0.0002, 1.0, 0.5691], ["Si", 0.1652, 0.3422, 0.5699], ["Si", 0.3309, 0.6675, 0.5703], ["Si", 0.3328, 0.1804, 0.5721], ["Si", 0.5113, 0.5051, 0.5721], ["Si", 0.6696, 0.8396, 0.571], ["Si", 0.4994, 0.0135, 0.5704], ["Si", 0.6708, 0.3364, 0.5694], ["Si", 0.8397, 0.6756, 0.5686], ["Si", 0.8315, 0.1691, 0.5698], ["C", 0.1686, 0.6722, 0.5562], ["C", 0.3299, 0.0083, 0.5578], ["C", 0.1649, 0.1728, 0.5581], ["C", 0.3393, 0.504, 0.558], ["C", 0.4996, 0.8387, 0.5594], ["C", 0.502, 0.3361, 0.5575], ["C", 0.6705, 0.6737, 0.5574], ["C", 0.8347, 0.0025, 0.5571], ["C", 0.6682, 0.1709, 0.5555], ["C", 0.8356, 0.5061, 0.5568], ["C", 0.0019, 0.8379, 0.5546], ["C", 0.9991, 0.3365, 0.556], ["Si", 0.1672, 0.6677, 0.5173], ["Si", 0.3329, 0.0024, 0.5181], ["Si", 0.1665, 0.1678, 0.518], ["Si", 0.3349, 0.5006, 0.5182], ["Si", 0.5, 0.8342, 0.5185], ["Si", 0.4996, 0.3331, 0.5181], ["Si", 0.667, 0.6679, 0.5179], ["Si", 0.8333, 0.9999, 0.5177], ["Si", 0.6668, 0.1674, 0.5173], ["Si", 0.8336, 0.5008, 0.5174], ["Si", 0.0001, 0.8339, 0.5165], ["Si", 0.9996, 0.3335, 0.5173], ["C", 0.1667, 0.5, 0.5046], ["C", 0.3333, 0.8333, 0.5046], ["C", 0.1667, 1.0, 0.5046], ["C", 0.3333, 0.3333, 0.5046], ["C", 0.5, 0.6667, 0.5046], ["C", 0.5, 0.1667, 0.5046], ["C", 0.6667, 0.5, 0.5046], ["C", 0.8333, 0.8333, 0.5046], ["C", 0.6667, 1.0, 0.5046], ["C", 0.8333, 0.3333, 0.5046], ["C", 0.0, 0.6667, 0.5046], ["C", 0.0, 0.1667, 0.5046], ["Si", 0.1667, 0.5, 0.4652], ["Si", 0.3333, 0.8333, 0.4652], ["Si", 0.1667, 1.0, 0.4652], ["Si", 0.3333, 0.3333, 0.4652], ["Si", 0.5, 0.6667, 0.4652], ["Si", 0.5, 0.1667, 0.4652], ["Si", 0.6667, 0.5, 0.4652], ["Si", 0.8333, 0.8333, 0.4652], ["Si", 0.6667, 1.0, 0.4652], ["Si", 0.8333, 0.3333, 0.4652], ["Si", 0.0, 0.6667, 0.4652], ["Si", 0.0, 0.1667, 0.4652], ["C", 0.1667, 0.6667, 0.4521], ["C", 0.3333, 0.0, 0.4521], ["C", 0.1667, 0.1667, 0.4521], ["C", 0.3333, 0.5, 0.4521], ["C", 0.5, 0.8333, 0.4521], ["C", 0.5, 0.3333, 0.4521], ["C", 0.6667, 0.6667, 0.4521], ["C", 0.8333, 0.0, 0.4521], ["C", 0.6667, 0.1667, 0.4521], ["C", 0.8333, 0.5, 0.4521], ["C", 0.0, 0.8333, 0.4521], ["C", 0.0, 0.3333, 0.4521], ["Si", 0.1667, 0.6667, 0.4129], ["Si", 0.3333, 0.0, 0.4129], ["Si", 0.1667, 0.1667, 0.4129], ["Si", 0.3333, 0.5, 0.4129], ["Si", 0.5, 0.8333, 0.4129], ["Si", 0.5, 0.3333, 0.4129], ["Si", 0.6667, 0.6667, 0.4129], ["Si", 0.8333, 0.0, 0.4129], ["Si", 0.6667, 0.1667, 0.4129], ["Si", 0.8333, 0.5, 0.4129], ["Si", 0.0, 0.8333, 0.4129], ["Si", 0.0, 0.3333, 0.4129], ["C", 1.0, 0.5, 0.3999], ["C", 0.1667, 0.8333, 0.3999], ["C", 0.0, 0.0, 0.3999], ["C", 0.1667, 0.3333, 0.3999], ["C", 0.3333, 0.6667, 0.3999], ["C", 0.3333, 0.1667, 0.3999], ["C", 0.5, 0.5, 0.3999], ["C", 0.6667, 0.8333, 0.3999], ["C", 0.5, 1.0, 0.3999], ["C", 0.6667, 0.3333, 0.3999], ["C", 0.8333, 0.6667, 0.3999], ["C", 0.8333, 0.1667, 0.3999], ["Si", 1.0, 0.5, 0.3605], ["Si", 0.1667, 0.8333, 0.3605], ["Si", 0.0, 0.0, 0.3605], ["Si", 0.1667, 0.3333, 0.3605], ["Si", 0.3333, 0.6667, 0.3605], ["Si", 0.3333, 0.1667, 0.3605], ["Si", 0.5, 0.5, 0.3605], ["Si", 0.6667, 0.8333, 0.3605], ["Si", 0.5, 1.0, 0.3605], ["Si", 0.6667, 0.3333, 0.3605], ["Si", 0.8333, 0.6667, 0.3605], ["Si", 0.8333, 0.1667, 0.3605], ["C", 0.1667, 0.6667, 0.3474], ["C", 0.3333, 0.0, 0.3474], ["C", 0.1667, 0.1667, 0.3474], ["C", 0.3333, 0.5, 0.3474], ["C", 0.5, 0.8333, 0.3474], ["C", 0.5, 0.3333, 0.3474], ["C", 0.6667, 0.6667, 0.3474], ["C", 0.8333, 0.0, 0.3474], ["C", 0.6667, 0.1667, 0.3474], ["C", 0.8333, 0.5, 0.3474], ["C", 0.0, 0.8333, 0.3474], ["C", 0.0, 0.3333, 0.3474], ["H", 0.1667, 0.6667, 0.3251], ["H", 0.3333, 0.0, 0.3251], ["H", 0.1667, 0.1667, 0.3251], ["H", 0.3333, 0.5, 0.3251], ["H", 0.5, 0.8333, 0.3251], ["H", 0.5, 0.3333, 0.3251], ["H", 0.6667, 0.6667, 0.3251], ["H", 0.8333, 0.0, 0.3251], ["H", 0.6667, 0.1667, 0.3251], ["H", 0.8333, 0.5, 0.3251], ["H", 0.0, 0.8333, 0.3251], ["H", 0.0, 0.3333, 0.3251], ["Si", 0.006, 0.5087, 0.9995], ["Si", 0.1667, 0.8415, 0.0017], ["Si", 0.0028, 0.0031, 0.0008], ["Si", 0.1714, 0.3338, 0.0006], ["Si", 0.3305, 0.6654, 0.0004], ["Si", 0.3427, 0.1667, 0.9981], ["Si", 0.5022, 0.498, 0.999], ["Si", 0.6611, 0.8293, 0.0009], ["Si", 0.4979, 0.9982, 0.9996], ["Si", 0.676, 0.3366, 0.0004], ["Si", 0.8336, 0.6721, 0.9986], ["Si", 0.8371, 0.1625, 0.9985], ["C", 0.1686, 0.6712, 0.0136], ["C", 0.3369, 0.0029, 0.0141], ["C", 0.1729, 0.1669, 0.0126], ["C", 0.3372, 0.5019, 0.0129], ["C", 0.4963, 0.832, 0.0132], ["C", 0.5046, 0.3342, 0.0125], ["C", 0.6652, 0.6642, 0.0131], ["C", 0.8336, 0.9986, 0.0132], ["C", 0.6702, 0.1638, 0.012], ["C", 0.8395, 0.5068, 0.0124], ["C", 0.9979, 0.8356, 0.0137], ["C", 0.0008, 0.3351, 0.0116], ["Si", 0.167, 0.6674, 0.0526], ["Si", 0.3343, 0.0011, 0.0525], ["Si", 0.1684, 0.1663, 0.0521], ["Si", 0.3348, 0.5007, 0.0523], ["Si", 0.4987, 0.833, 0.0523], ["Si", 0.5004, 0.3334, 0.0519], ["Si", 0.6662, 0.6656, 0.0522], ["Si", 0.8333, 0.9999, 0.0523], ["Si", 0.6674, 0.1657, 0.0518], ["Si", 0.8348, 0.5018, 0.0519], ["Si", 0.999, 0.8336, 0.0525], ["Si", 0.9993, 0.3335, 0.0518], ["C", 0.1667, 0.5, 0.0653], ["C", 0.3333, 0.8333, 0.0653], ["C", 0.1667, 1.0, 0.0653], ["C", 0.3333, 0.3333, 0.0653], ["C", 0.5, 0.6667, 0.0653], ["C", 0.5, 0.1667, 0.0653], ["C", 0.6667, 0.5, 0.0653], ["C", 0.8333, 0.8333, 0.0653], ["C", 0.6667, 1.0, 0.0653], ["C", 0.8333, 0.3333, 0.0653], ["C", 0.0, 0.6667, 0.0653], ["C", 0.0, 0.1667, 0.0653], ["Si", 0.1667, 0.5, 0.1047], ["Si", 0.3333, 0.8333, 0.1047], ["Si", 0.1667, 1.0, 0.1047], ["Si", 0.3333, 0.3333, 0.1047], ["Si", 0.5, 0.6667, 0.1047], ["Si", 0.5, 0.1667, 0.1047], ["Si", 0.6667, 0.5, 0.1047], ["Si", 0.8333, 0.8333, 0.1047], ["Si", 0.6667, 1.0, 0.1047], ["Si", 0.8333, 0.3333, 0.1047], ["Si", 0.0, 0.6667, 0.1047], ["Si", 0.0, 0.1667, 0.1047], ["C", 0.1667, 0.6667, 0.1179], ["C", 0.3333, 0.0, 0.1179], ["C", 0.1667, 0.1667, 0.1179], ["C", 0.3333, 0.5, 0.1179], ["C", 0.5, 0.8333, 0.1179], ["C", 0.5, 0.3333, 0.1179], ["C", 0.6667, 0.6667, 0.1179], ["C", 0.8333, 0.0, 0.1179], ["C", 0.6667, 0.1667, 0.1179], ["C", 0.8333, 0.5, 0.1179], ["C", 0.0, 0.8333, 0.1179], ["C", 0.0, 0.3333, 0.1179], ["Si", 0.1667, 0.6667, 0.1571], ["Si", 0.3333, 0.0, 0.1571], ["Si", 0.1667, 0.1667, 0.1571], ["Si", 0.3333, 0.5, 0.1571], ["Si", 0.5, 0.8333, 0.1571], ["Si", 0.5, 0.3333, 0.1571], ["Si", 0.6667, 0.6667, 0.1571], ["Si", 0.8333, 0.0, 0.1571], ["Si", 0.6667, 0.1667, 0.1571], ["Si", 0.8333, 0.5, 0.1571], ["Si", 0.0, 0.8333, 0.1571], ["Si", 0.0, 0.3333, 0.1571], ["C", 1.0, 0.5, 0.1701], ["C", 0.1667, 0.8333, 0.1701], ["C", 0.0, 0.0, 0.1701], ["C", 0.1667, 0.3333, 0.1701], ["C", 0.3333, 0.6667, 0.1701], ["C", 0.3333, 0.1667, 0.1701], ["C", 0.5, 0.5, 0.1701], ["C", 0.6667, 0.8333, 0.1701], ["C", 0.5, 1.0, 0.1701], ["C", 0.6667, 0.3333, 0.1701], ["C", 0.8333, 0.6667, 0.1701], ["C", 0.8333, 0.1667, 0.1701], ["Si", 1.0, 0.5, 0.2095], ["Si", 0.1667, 0.8333, 0.2095], ["Si", 0.0, 0.0, 0.2095], ["Si", 0.1667, 0.3333, 0.2095], ["Si", 0.3333, 0.6667, 0.2095], ["Si", 0.3333, 0.1667, 0.2095], ["Si", 0.5, 0.5, 0.2095], ["Si", 0.6667, 0.8333, 0.2095], ["Si", 0.5, 1.0, 0.2095], ["Si", 0.6667, 0.3333, 0.2095], ["Si", 0.8333, 0.6667, 0.2095], ["Si", 0.8333, 0.1667, 0.2095], ["C", 0.1667, 0.6667, 0.2226], ["C", 0.3333, 0.0, 0.2226], ["C", 0.1667, 0.1667, 0.2226], ["C", 0.3333, 0.5, 0.2226], ["C", 0.5, 0.8333, 0.2226], ["C", 0.5, 0.3333, 0.2226], ["C", 0.6667, 0.6667, 0.2226], ["C", 0.8333, 0.0, 0.2226], ["C", 0.6667, 0.1667, 0.2226], ["C", 0.8333, 0.5, 0.2226], ["C", 0.0, 0.8333, 0.2226], ["C", 0.0, 0.3333, 0.2226], ["H", 0.1667, 0.6667, 0.2448], ["H", 0.3333, 0.0, 0.2448], ["H", 0.1667, 0.1667, 0.2448], ["H", 0.3333, 0.5, 0.2448], ["H", 0.5, 0.8333, 0.2448], ["H", 0.5, 0.3333, 0.2448], ["H", 0.6667, 0.6667, 0.2448], ["H", 0.8333, 0.0, 0.2448], ["H", 0.6667, 0.1667, 0.2448], ["H", 0.8333, 0.5, 0.2448], ["H", 0.0, 0.8333, 0.2448], ["H", 0.0, 0.3333, 0.2448], ["O", 0.9016, 0.2168, 0.8076], ["P", 0.5407, 0.0405, 0.9038], ["O", 0.1567, 0.5545, 0.7971], ["O", 0.4902, 0.284, 0.6452], ["P", 0.5081, 0.4721, 0.9313], ["O", 0.9529, 0.058, 0.8388], ["O", 0.4975, 0.4882, 0.964], ["Ga", 0.2298, 0.4811, 0.8223], ["O", 0.6818, 0.8435, 0.6056], ["O", 0.0027, 0.971, 0.6031], ["O", 0.3501, 0.8446, 0.7139], ["O", 0.2964, 0.6403, 0.6042], ["Ga", 0.1683, 0.1031, 0.6876], ["O", 0.3045, 0.6486, 0.9655], ["P", 0.1713, 0.6086, 0.9455], ["O", 0.328, 0.389, 0.6514], ["O", 0.7326, 0.2579, 0.6532], ["P", 0.1844, 0.2153, 0.7838], ["O", 0.7377, 0.7078, 0.7638], ["O", 0.1573, 0.3695, 0.6038], ["O", 0.2673, 0.3589, 0.798], ["O", 0.0016, 0.0192, 0.966], ["P", 0.9132, 0.4296, 0.7286], ["P", 0.7579, 0.8367, 0.7818], ["O", 0.4817, 0.2034, 0.7902], ["O", 0.5452, 0.9095, 0.8968], ["O", 0.1452, 0.4947, 0.9238], ["Ga", 0.6955, 0.1767, 0.686], ["O", 0.6909, 0.3425, 0.6029], ["O", 0.9816, 0.0542, 0.6921], ["O", 0.3076, 0.5482, 0.6927], ["Ga", 0.7346, 0.7596, 0.9448], ["O", 0.7401, 0.0323, 0.6957], ["O", 0.5872, 0.9726, 0.8333], ["O", 0.7841, 0.3185, 0.712], ["O", 0.7622, 0.806, 0.6962], ["P", 0.3408, 0.2548, 0.6381], ["O", 0.6555, 0.1628, 0.9212], ["O", 0.2089, 0.7429, 0.9288], ["O", 0.2856, 0.1969, 0.7616], ["O", 0.8702, 0.6999, 0.6028], ["Ga", 0.551, 0.2216, 0.9452], ["O", 0.0265, 0.1772, 0.9231], ["O", 0.8143, 0.1736, 0.8564], ["O", 0.166, 0.7251, 0.7587], ["O", 0.0492, 0.5211, 0.7113], ["O", 0.8258, 0.9393, 0.9273], ["Ga", 0.7257, 0.5292, 0.7613], ["Ga", 0.6501, 0.4468, 0.6285], ["O", 0.4198, 0.0796, 0.7439], ["P", 0.4393, 0.2151, 0.759], ["O", 0.7689, 0.964, 0.7651], ["O", 0.613, 0.6235, 0.9201], ["Ga", 0.6652, 0.1485, 0.6231], ["P", 0.8227, 0.9598, 0.6851], ["O", 0.5454, 0.5075, 0.6047], ["O", 0.1792, 0.3334, 0.968], ["O", 0.8181, 0.1584, 0.6028], ["O", 0.6973, 0.3406, 0.9676], ["P", 0.2509, 0.6751, 0.7754], ["O", 0.1578, 0.0961, 0.8067], ["P", 0.0061, 0.8365, 0.6171], ["Ga", 0.2419, 0.6375, 0.7205], ["O", 0.5103, 0.4953, 0.6915], ["P", 0.3709, 0.9947, 0.7123], ["O", 0.64, 0.8178, 0.968], ["Ga", 0.4839, 0.7791, 0.8194], ["Ga", 0.8691, 0.1724, 0.7694], ["O", 0.9148, 0.8966, 0.7961], ["P", 0.6525, 0.8616, 0.6368], ["P", 0.6522, 0.2664, 0.7961], ["O", 0.0337, 0.5402, 0.9649], ["O", 0.3162, 0.2246, 0.6059], ["O", 0.9479, 0.3466, 0.751], ["O", 0.4969, 0.0966, 0.6945], ["O", 0.2311, 0.9959, 0.7065], ["O", 0.3145, 0.61, 0.7535], ["O", 0.1427, 0.5048, 0.6475], ["O", 0.3672, 0.1634, 0.9642], ["O", 0.5462, 0.3623, 0.7478], ["P", 0.6486, 0.1134, 0.8479], ["O", 0.5592, 0.3682, 0.9232], ["O", 0.854, 0.1422, 0.9634], ["P", 0.9241, 0.0706, 0.9449], ["O", 0.8103, 0.9477, 0.6516], ["O", 0.3607, 0.418, 0.9174], ["O", 0.4844, 0.9958, 0.9655], ["O", 0.8291, 0.6875, 0.9652], ["O", 0.585, 0.9532, 0.6407], ["O", 0.2189, 0.1189, 0.6511], ["O", 0.0843, 0.3327, 0.8457], ["P", 0.35, 0.437, 0.6853], ["O", 0.6573, 0.2359, 0.8277], ["O", 0.0458, 0.8797, 0.8395], ["O", 0.7548, 0.5689, 0.6548], ["O", 0.5731, 0.7142, 0.6502], ["O", 0.382, 0.8006, 0.7913], ["O", 0.0081, 0.8379, 0.6472], ["O", 0.1576, 0.8629, 0.969], ["O", 0.3867, 0.6171, 0.839], ["O", 0.6501, 0.7857, 0.8052], ["O", 0.5676, 0.1289, 0.8722], ["Ga", 0.1836, 0.3508, 0.9316], ["O", 0.2605, 0.2918, 0.7005], ["P", 0.1543, 0.5051, 0.6176], ["P", 0.0166, 0.9707, 0.8218], ["P", 0.9457, 0.2022, 0.8364], ["O", 0.0518, 0.1749, 0.7673], ["O", 0.1414, 0.8377, 0.6029], ["O", 0.8681, 0.5367, 0.7409], ["O", 0.0233, 0.5079, 0.6023], ["Ga", 0.6667, 0.6439, 0.6735], ["O", 0.6916, 0.1823, 0.7767], ["Ga", 0.3091, 0.9266, 0.9458], ["O", 0.3951, 0.0307, 0.9132], ["O", 0.7253, 0.4298, 0.794], ["O", 0.4972, 0.0515, 0.6024]]}, "structure_after_r2scan": {"lattice_angstrom": [[9.228, 5.328, 0.0], [-9.228, 5.328, 0.0], [0.0, 0.0, 48.08]], "sites_fractional": [["Si", 0.0023, 0.5015, 0.5689], ["Si", 0.1649, 0.8351, 0.5686], ["Si", 0.9996, 0.9984, 0.5692], ["Si", 0.1661, 0.3404, 0.5699], ["Si", 0.3317, 0.6663, 0.5696], ["Si", 0.3328, 0.1739, 0.5705], ["Si", 0.5077, 0.5007, 0.5714], ["Si", 0.6661, 0.8344, 0.5711], ["Si", 0.4997, 0.0095, 0.5704], ["Si", 0.6708, 0.3335, 0.5693], ["Si", 0.8381, 0.6727, 0.5687], ["Si", 0.8314, 0.166, 0.5701], ["C", 0.1678, 0.67, 0.5564], ["C", 0.3301, 0.0039, 0.5576], ["C", 0.1645, 0.1703, 0.5581], ["C", 0.3384, 0.502, 0.5575], ["C", 0.4996, 0.8366, 0.5589], ["C", 0.5019, 0.3332, 0.5571], ["C", 0.6692, 0.6703, 0.5576], ["C", 0.8332, 0.9988, 0.5577], ["C", 0.6682, 0.1684, 0.5557], ["C", 0.836, 0.5042, 0.5573], ["C", 0.0014, 0.8359, 0.5551], ["C", 0.9987, 0.3338, 0.5564], ["Si", 0.1668, 0.6673, 0.5173], ["Si", 0.3328, 0.0011, 0.5178], ["Si", 0.166, 0.1674, 0.5179], ["Si", 0.3346, 0.5001, 0.518], ["Si", 0.5001, 0.8339, 0.5183], ["Si", 0.5, 0.3327, 0.5178], ["Si", 0.667, 0.6674, 0.5179], ["Si", 0.833, 0.9993, 0.5179], ["Si", 0.6669, 0.167, 0.5173], ["Si", 0.8339, 0.5006, 0.5175], ["Si", 0.0, 0.8336, 0.5167], ["Si", 0.9994, 0.333, 0.5175], ["C", 0.1667, 0.5, 0.5046], ["C", 0.3333, 0.8333, 0.5046], ["C", 0.1667, 1.0, 0.5046], ["C", 0.3333, 0.3333, 0.5046], ["C", 0.5, 0.6667, 0.5046], ["C", 0.5, 0.1667, 0.5046], ["C", 0.6667, 0.5, 0.5046], ["C", 0.8333, 0.8333, 0.5046], ["C", 0.6667, 1.0, 0.5046], ["C", 0.8333, 0.3333, 0.5046], ["C", 0.0, 0.6667, 0.5046], ["C", 0.0, 0.1667, 0.5046], ["Si", 0.1667, 0.5, 0.4652], ["Si", 0.3333, 0.8333, 0.4652], ["Si", 0.1667, 1.0, 0.4652], ["Si", 0.3333, 0.3333, 0.4652], ["Si", 0.5, 0.6667, 0.4652], ["Si", 0.5, 0.1667, 0.4652], ["Si", 0.6667, 0.5, 0.4652], ["Si", 0.8333, 0.8333, 0.4652], ["Si", 0.6667, 1.0, 0.4652], ["Si", 0.8333, 0.3333, 0.4652], ["Si", 0.0, 0.6667, 0.4652], ["Si", 0.0, 0.1667, 0.4652], ["C", 0.1667, 0.6667, 0.4521], ["C", 0.3333, 0.0, 0.4521], ["C", 0.1667, 0.1667, 0.4521], ["C", 0.3333, 0.5, 0.4521], ["C", 0.5, 0.8333, 0.4521], ["C", 0.5, 0.3333, 0.4521], ["C", 0.6667, 0.6667, 0.4521], ["C", 0.8333, 0.0, 0.4521], ["C", 0.6667, 0.1667, 0.4521], ["C", 0.8333, 0.5, 0.4521], ["C", 0.0, 0.8333, 0.4521], ["C", 0.0, 0.3333, 0.4521], ["Si", 0.1667, 0.6667, 0.4129], ["Si", 0.3333, 0.0, 0.4129], ["Si", 0.1667, 0.1667, 0.4129], ["Si", 0.3333, 0.5, 0.4129], ["Si", 0.5, 0.8333, 0.4129], ["Si", 0.5, 0.3333, 0.4129], ["Si", 0.6667, 0.6667, 0.4129], ["Si", 0.8333, 0.0, 0.4129], ["Si", 0.6667, 0.1667, 0.4129], ["Si", 0.8333, 0.5, 0.4129], ["Si", 0.0, 0.8333, 0.4129], ["Si", 0.0, 0.3333, 0.4129], ["C", 1.0, 0.5, 0.3999], ["C", 0.1667, 0.8333, 0.3999], ["C", 0.0, 0.0, 0.3999], ["C", 0.1667, 0.3333, 0.3999], ["C", 0.3333, 0.6667, 0.3999], ["C", 0.3333, 0.1667, 0.3999], ["C", 0.5, 0.5, 0.3999], ["C", 0.6667, 0.8333, 0.3999], ["C", 0.5, 1.0, 0.3999], ["C", 0.6667, 0.3333, 0.3999], ["C", 0.8333, 0.6667, 0.3999], ["C", 0.8333, 0.1667, 0.3999], ["Si", 1.0, 0.5, 0.3605], ["Si", 0.1667, 0.8333, 0.3605], ["Si", 0.0, 0.0, 0.3605], ["Si", 0.1667, 0.3333, 0.3605], ["Si", 0.3333, 0.6667, 0.3605], ["Si", 0.3333, 0.1667, 0.3605], ["Si", 0.5, 0.5, 0.3605], ["Si", 0.6667, 0.8333, 0.3605], ["Si", 0.5, 1.0, 0.3605], ["Si", 0.6667, 0.3333, 0.3605], ["Si", 0.8333, 0.6667, 0.3605], ["Si", 0.8333, 0.1667, 0.3605], ["C", 0.1667, 0.6667, 0.3474], ["C", 0.3333, 0.0, 0.3474], ["C", 0.1667, 0.1667, 0.3474], ["C", 0.3333, 0.5, 0.3474], ["C", 0.5, 0.8333, 0.3474], ["C", 0.5, 0.3333, 0.3474], ["C", 0.6667, 0.6667, 0.3474], ["C", 0.8333, 0.0, 0.3474], ["C", 0.6667, 0.1667, 0.3474], ["C", 0.8333, 0.5, 0.3474], ["C", 0.0, 0.8333, 0.3474], ["C", 0.0, 0.3333, 0.3474], ["H", 0.1667, 0.6667, 0.3251], ["H", 0.3333, 0.0, 0.3251], ["H", 0.1667, 0.1667, 0.3251], ["H", 0.3333, 0.5, 0.3251], ["H", 0.5, 0.8333, 0.3251], ["H", 0.5, 0.3333, 0.3251], ["H", 0.6667, 0.6667, 0.3251], ["H", 0.8333, 0.0, 0.3251], ["H", 0.6667, 0.1667, 0.3251], ["H", 0.8333, 0.5, 0.3251], ["H", 0.0, 0.8333, 0.3251], ["H", 0.0, 0.3333, 0.3251], ["Si", 0.0035, 0.5057, 0.9999], ["Si", 0.1638, 0.8387, 0.0022], ["Si", 0.0008, 0.0007, 0.0011], ["Si", 0.1697, 0.3317, 0.0008], ["Si", 0.3283, 0.6631, 0.0005], ["Si", 0.34, 0.1643, 0.9983], ["Si", 0.5005, 0.4964, 0.9992], ["Si", 0.6592, 0.827, 0.0009], ["Si", 0.4958, 0.9961, 0.9996], ["Si", 0.674, 0.3343, 0.0003], ["Si", 0.8318, 0.6702, 0.999], ["Si", 0.8352, 0.1603, 0.9987], ["C", 0.1667, 0.6691, 0.0137], ["C", 0.335, 0.0007, 0.0142], ["C", 0.1708, 0.165, 0.0127], ["C", 0.3356, 0.5001, 0.0128], ["C", 0.4948, 0.8304, 0.013], ["C", 0.5031, 0.3326, 0.0123], ["C", 0.6634, 0.6624, 0.0133], ["C", 0.8316, 0.9964, 0.0132], ["C", 0.6684, 0.1621, 0.0119], ["C", 0.8372, 0.5042, 0.0124], ["C", 0.9958, 0.8335, 0.014], ["C", 0.9994, 0.333, 0.0116], ["Si", 0.1668, 0.6672, 0.0526], ["Si", 0.334, 0.0007, 0.0526], ["Si", 0.1681, 0.1659, 0.0521], ["Si", 0.3345, 0.5004, 0.0522], ["Si", 0.4983, 0.8327, 0.0523], ["Si", 0.5002, 0.3331, 0.0518], ["Si", 0.6659, 0.6652, 0.0522], ["Si", 0.8328, 0.9993, 0.0523], ["Si", 0.667, 0.1651, 0.0517], ["Si", 0.8343, 0.5014, 0.0519], ["Si", 0.9986, 0.8333, 0.0527], ["Si", 0.999, 0.333, 0.0518], ["C", 0.1667, 0.5, 0.0653], ["C", 0.3333, 0.8333, 0.0653], ["C", 0.1667, 1.0, 0.0653], ["C", 0.3333, 0.3333, 0.0653], ["C", 0.5, 0.6667, 0.0653], ["C", 0.5, 0.1667, 0.0653], ["C", 0.6667, 0.5, 0.0653], ["C", 0.8333, 0.8333, 0.0653], ["C", 0.6667, 1.0, 0.0653], ["C", 0.8333, 0.3333, 0.0653], ["C", 0.0, 0.6667, 0.0653], ["C", 0.0, 0.1667, 0.0653], ["Si", 0.1667, 0.5, 0.1047], ["Si", 0.3333, 0.8333, 0.1047], ["Si", 0.1667, 1.0, 0.1047], ["Si", 0.3333, 0.3333, 0.1047], ["Si", 0.5, 0.6667, 0.1047], ["Si", 0.5, 0.1667, 0.1047], ["Si", 0.6667, 0.5, 0.1047], ["Si", 0.8333, 0.8333, 0.1047], ["Si", 0.6667, 1.0, 0.1047], ["Si", 0.8333, 0.3333, 0.1047], ["Si", 0.0, 0.6667, 0.1047], ["Si", 0.0, 0.1667, 0.1047], ["C", 0.1667, 0.6667, 0.1179], ["C", 0.3333, 0.0, 0.1179], ["C", 0.1667, 0.1667, 0.1179], ["C", 0.3333, 0.5, 0.1179], ["C", 0.5, 0.8333, 0.1179], ["C", 0.5, 0.3333, 0.1179], ["C", 0.6667, 0.6667, 0.1179], ["C", 0.8333, 0.0, 0.1179], ["C", 0.6667, 0.1667, 0.1179], ["C", 0.8333, 0.5, 0.1179], ["C", 0.0, 0.8333, 0.1179], ["C", 0.0, 0.3333, 0.1179], ["Si", 0.1667, 0.6667, 0.1571], ["Si", 0.3333, 0.0, 0.1571], ["Si", 0.1667, 0.1667, 0.1571], ["Si", 0.3333, 0.5, 0.1571], ["Si", 0.5, 0.8333, 0.1571], ["Si", 0.5, 0.3333, 0.1571], ["Si", 0.6667, 0.6667, 0.1571], ["Si", 0.8333, 0.0, 0.1571], ["Si", 0.6667, 0.1667, 0.1571], ["Si", 0.8333, 0.5, 0.1571], ["Si", 0.0, 0.8333, 0.1571], ["Si", 0.0, 0.3333, 0.1571], ["C", 1.0, 0.5, 0.1701], ["C", 0.1667, 0.8333, 0.1701], ["C", 0.0, 0.0, 0.1701], ["C", 0.1667, 0.3333, 0.1701], ["C", 0.3333, 0.6667, 0.1701], ["C", 0.3333, 0.1667, 0.1701], ["C", 0.5, 0.5, 0.1701], ["C", 0.6667, 0.8333, 0.1701], ["C", 0.5, 1.0, 0.1701], ["C", 0.6667, 0.3333, 0.1701], ["C", 0.8333, 0.6667, 0.1701], ["C", 0.8333, 0.1667, 0.1701], ["Si", 1.0, 0.5, 0.2095], ["Si", 0.1667, 0.8333, 0.2095], ["Si", 0.0, 0.0, 0.2095], ["Si", 0.1667, 0.3333, 0.2095], ["Si", 0.3333, 0.6667, 0.2095], ["Si", 0.3333, 0.1667, 0.2095], ["Si", 0.5, 0.5, 0.2095], ["Si", 0.6667, 0.8333, 0.2095], ["Si", 0.5, 1.0, 0.2095], ["Si", 0.6667, 0.3333, 0.2095], ["Si", 0.8333, 0.6667, 0.2095], ["Si", 0.8333, 0.1667, 0.2095], ["C", 0.1667, 0.6667, 0.2226], ["C", 0.3333, 0.0, 0.2226], ["C", 0.1667, 0.1667, 0.2226], ["C", 0.3333, 0.5, 0.2226], ["C", 0.5, 0.8333, 0.2226], ["C", 0.5, 0.3333, 0.2226], ["C", 0.6667, 0.6667, 0.2226], ["C", 0.8333, 0.0, 0.2226], ["C", 0.6667, 0.1667, 0.2226], ["C", 0.8333, 0.5, 0.2226], ["C", 0.0, 0.8333, 0.2226], ["C", 0.0, 0.3333, 0.2226], ["H", 0.1667, 0.6667, 0.2448], ["H", 0.3333, 0.0, 0.2448], ["H", 0.1667, 0.1667, 0.2448], ["H", 0.3333, 0.5, 0.2448], ["H", 0.5, 0.8333, 0.2448], ["H", 0.5, 0.3333, 0.2448], ["H", 0.6667, 0.6667, 0.2448], ["H", 0.8333, 0.0, 0.2448], ["H", 0.6667, 0.1667, 0.2448], ["H", 0.8333, 0.5, 0.2448], ["H", 0.0, 0.8333, 0.2448], ["H", 0.0, 0.3333, 0.2448], ["O", 0.8409, 0.1037, 0.8029], ["P", 0.5237, 0.0162, 0.9053], ["O", 0.1002, 0.4682, 0.7963], ["O", 0.4954, 0.2719, 0.6436], ["P", 0.5056, 0.4694, 0.9314], ["O", 0.8929, 0.9498, 0.835], ["O", 0.4965, 0.4858, 0.964], ["Ga", 0.1733, 0.3794, 0.8176], ["O", 0.6649, 0.8249, 0.6061], ["O", 0.0014, 0.9688, 0.6039], ["O", 0.2944, 0.7416, 0.7108], ["O", 0.3017, 0.6426, 0.6038], ["Ga", 0.1236, 0.9948, 0.6772], ["O", 0.2989, 0.6445, 0.9657], ["P", 0.1648, 0.6029, 0.9458], ["O", 0.2893, 0.3173, 0.6505], ["O", 0.721, 0.2244, 0.6559], ["P", 0.1234, 0.1143, 0.7781], ["O", 0.6634, 0.5968, 0.7643], ["O", 0.1628, 0.3706, 0.604], ["O", 0.2064, 0.2622, 0.7905], ["O", 0.9988, 0.0157, 0.9663], ["P", 0.8527, 0.3388, 0.7285], ["P", 0.701, 0.7368, 0.7802], ["O", 0.4174, 0.0866, 0.7853], ["O", 0.5333, 0.8846, 0.9029], ["O", 0.1391, 0.4888, 0.9243], ["Ga", 0.6527, 0.1051, 0.6842], ["O", 0.6915, 0.337, 0.6031], ["O", 0.9597, 0.983, 0.6918], ["O", 0.2296, 0.4232, 0.6938], ["Ga", 0.7323, 0.7564, 0.945], ["O", 0.7339, 0.9944, 0.6976], ["O", 0.5161, 0.8599, 0.8386], ["O", 0.7133, 0.2368, 0.7133], ["O", 0.7181, 0.7522, 0.6973], ["P", 0.3396, 0.2127, 0.6363], ["O", 0.6393, 0.1537, 0.919], ["O", 0.198, 0.7363, 0.9295], ["O", 0.2231, 0.0865, 0.7572], ["O", 0.8677, 0.6972, 0.6037], ["Ga", 0.5471, 0.2167, 0.9455], ["O", 0.0252, 0.1732, 0.9234], ["O", 0.7624, 0.0724, 0.8523], ["O", 0.1143, 0.6663, 0.7641], ["O", 0.9846, 0.4337, 0.7103], ["O", 0.824, 0.9354, 0.9275], ["Ga", 0.6596, 0.4228, 0.7604], ["Ga", 0.6423, 0.4425, 0.6265], ["O", 0.363, 0.98, 0.7379], ["P", 0.3778, 0.1086, 0.7545], ["O", 0.7116, 0.8578, 0.7617], ["O", 0.6148, 0.619, 0.9201], ["Ga", 0.6657, 0.1427, 0.6229], ["P", 0.7986, 0.9066, 0.686], ["O", 0.5345, 0.4986, 0.6043], ["O", 0.1785, 0.3291, 0.9682], ["O", 0.819, 0.1538, 0.6032], ["O", 0.6947, 0.3351, 0.9674], ["P", 0.1924, 0.5958, 0.7753], ["O", 0.0984, 0.0041, 0.8026], ["P", 0.0041, 0.8338, 0.6168], ["Ga", 0.1812, 0.5359, 0.7163], ["O", 0.4677, 0.4369, 0.6908], ["P", 0.3194, 0.8926, 0.7069], ["O", 0.6359, 0.8127, 0.968], ["Ga", 0.431, 0.678, 0.8193], ["Ga", 0.8089, 0.067, 0.7643], ["O", 0.8612, 0.7927, 0.7924], ["P", 0.629, 0.8324, 0.6372], ["P", 0.5874, 0.1512, 0.792], ["O", 0.0284, 0.5348, 0.9653], ["O", 0.3151, 0.2028, 0.6045], ["O", 0.8916, 0.2478, 0.748], ["O", 0.4516, 0.9907, 0.6902], ["O", 0.1821, 0.8917, 0.699], ["O", 0.2385, 0.5245, 0.7514], ["O", 0.161, 0.5141, 0.6475], ["O", 0.364, 0.1589, 0.9643], ["O", 0.4838, 0.2603, 0.7452], ["P", 0.5932, 0.0136, 0.8473], ["O", 0.5494, 0.3598, 0.9233], ["O", 0.8511, 0.1379, 0.9634], ["P", 0.9221, 0.0668, 0.9451], ["O", 0.7842, 0.8983, 0.6526], ["O", 0.3591, 0.4217, 0.9176], ["O", 0.4797, 0.9927, 0.9654], ["O", 0.8268, 0.6853, 0.9656], ["O", 0.5786, 0.9375, 0.6424], ["O", 0.2452, 0.0614, 0.6472], ["O", 0.0292, 0.2253, 0.8399], ["P", 0.3052, 0.343, 0.6847], ["O", 0.5926, 0.1145, 0.8228], ["O", 0.0032, 0.7857, 0.835], ["O", 0.7328, 0.5594, 0.6544], ["O", 0.5351, 0.6835, 0.6497], ["O", 0.3369, 0.7056, 0.7906], ["O", 0.0045, 0.8345, 0.6476], ["O", 0.1516, 0.8607, 0.9696], ["O", 0.3351, 0.5038, 0.8348], ["O", 0.6077, 0.707, 0.8055], ["O", 0.5391, 0.0697, 0.8704], ["Ga", 0.181, 0.3475, 0.9319], ["O", 0.2414, 0.19, 0.6958], ["P", 0.163, 0.5078, 0.6175], ["P", 0.9643, 0.871, 0.8178], ["P", 0.8881, 0.0951, 0.8317], ["O", 0.9905, 0.0689, 0.7614], ["O", 0.1384, 0.833, 0.6034], ["O", 0.8196, 0.4466, 0.7442], ["O", 0.0279, 0.5069, 0.6031], ["Ga", 0.6141, 0.5975, 0.6733], ["O", 0.6318, 0.0744, 0.7718], ["Ga", 0.3006, 0.9209, 0.9466], ["O", 0.3784, 0.0096, 0.9125], ["O", 0.6556, 0.3142, 0.7916], ["O", 0.4976, 0.0411, 0.6028]]}, "definitions": "The barrier for holes is the channel's valence edge less the insulator's, and that for electrons is the insulator's conduction edge less the channel's. By our own rule, the glass's valence edge passes over one filled level for every 20 anions, which in oxides usually puts it 0.2 to 0.7 eV under the highest, and with nitrogen can put it further. Its conduction edge passes over up to as many empty levels that are spread over fewer than ten atoms.", "run_times": ["r²SCAN and HSE06 on the channel's crystal (8 atoms): 8 s on 16 vCPUs (Intel Xeon).", "melt, quench and vibrations of the glass with PET-MAD, 6 runs (118 atoms): 2,053 to 2,282 s each on 4 vCPUs (AMD EPYC).", "r²SCAN relaxation of the glass in the DFT code, 6 runs (118 atoms): 238 to 796 s each on 16 vCPUs (AMD EPYC, Intel Xeon).", "levels of the glass in the DFT code, once with HSE06 and twice with dielectric-dependent PBE0, 6 runs (118 atoms): 282 to 841 s each on 16 vCPUs (AMD EPYC, Intel Xeon).", "melt and quench of the insulator on the channel with PET-MAD, 10 runs (285 atoms): 935 to 1,961 s each on 16 vCPUs (AMD EPYC).", "r²SCAN relaxation of the stack in the DFT code, 10 runs (381 atoms): 214 to 496 s each on 16 vCPUs (AMD EPYC, Intel Xeon)."]}